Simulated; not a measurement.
{"formula": "CaSnGeO5", "space_group": "C2/c", "property": "phonon spectrum", "method": {"name": "harmonic phonons by finite displacements in r²SCAN", "program": "Our DFT code for the forces and phonopy 4.13 for the interpolation, with our own scripts for the force constants and sums", "known_error": "In our tests of r²SCAN, 11 of 136 crystals with a measured structure had an imaginary mode, and in 7 crystals whose lowest mode was at 20i to 73i cm⁻¹, VASP's lay within 9 cm⁻¹ of it."}, "notes": ["The LO–TO splitting is from Born charges and ε∞ found by perturbation theory in our DFT code with r²SCAN.", "The zone's boundary is listed only where a wave doubles the cell.", "A negative frequency is an imaginary one.", "Wavevectors q are in the reciprocal axes of the conventional cell. After ≡ comes the shortest equivalent one.", "The values leave out spin–orbit coupling.", "The remaining notes are on the crystal's structure and ground state.", "The gap in r²SCAN is typically 20 to 30% too narrow, by our tests."], "caution": "Some of these results are doubtful; see the notes after them.", "values": {"has_imaginary_modes": true, "most_imaginary_frequency_cm-1": -16, "most_imaginary_at": "q = (0, 2/5, 0)", "highest_frequency_cm-1": 851, "optical_frequencies_at_gamma_cm-1": [47, 75, 114, 128, 130, 138, 146, 175, 188, 207, 218, 227, 230, 233, 248, 251, 264, 264, 268, 269, 295, 298, 314, 328, 369, 392, 414, 416, 430, 431, 435, 458, 469, 509, 527, 669, 704, 706, 730, 735, 742, 785, 812, 814, 841], "frequencies_at_zone_boundary_cm-1": {"q = (1, 0, 0) ≡ (0, 1, 0)": [36, 59, 81, 107, 131, 134, 135, 151, 154, 162, 188, 200, 208, 215, 218, 218, 237, 240, 245, 259, 259, 269, 274, 300, 302, 330, 341, 351, 395, 411, 415, 418, 460, 462, 469, 479, 519, 545, 659, 721, 723, 743, 767, 785, 792, 811, 825, 831], "q = (1/2, 1/2, 0)": [44, 70, 78, 91, 113, 133, 143, 154, 154, 178, 178, 181, 186, 196, 203, 208, 234, 235, 238, 248, 274, 287, 297, 304, 304, 336, 338, 341, 376, 409, 427, 433, 446, 452, 482, 482, 506, 550, 678, 715, 717, 738, 758, 781, 785, 813, 815, 847], "q = (1/2, 1/2, 1/2)": [62, 72, 92, 102, 114, 128, 138, 159, 163, 165, 171, 181, 198, 202, 207, 221, 226, 227, 248, 266, 281, 288, 291, 291, 302, 324, 332, 338, 388, 402, 424, 427, 439, 453, 476, 491, 524, 528, 698, 711, 719, 727, 757, 758, 794, 804, 829, 851], "q = (0, 0, 1/2)": [67, 67, 68, 68, 108, 108, 133, 133, 168, 168, 181, 181, 203, 203, 220, 220, 236, 236, 256, 256, 278, 278, 283, 283, 329, 329, 349, 349, 414, 414, 418, 418, 433, 433, 466, 466, 518, 518, 709, 709, 718, 718, 740, 740, 814, 814, 844, 844], "q = (1, 0, 1/2) ≡ (0, 1, 1/2)": [73, 73, 117, 117, 127, 127, 152, 152, 165, 165, 173, 173, 192, 192, 228, 228, 245, 245, 256, 256, 262, 262, 290, 290, 314, 314, 352, 352, 392, 392, 426, 426, 451, 451, 478, 478, 520, 520, 702, 702, 733, 733, 760, 760, 800, 800, 838, 838]}, "dispersion_cm-1": {"(ζ, 0, 0)": {"ζ = 0": [0, 0, 0, 47, 76, 114, 128, 130, 138, 146, 178, 188, 209, 224, 227, 230, 233, 249, 251, 264, 268, 269, 280, 298, 314, 328, 369, 371, 393, 413, 416, 430, 431, 435, 469, 504, 509, 527, 669, 704, 724, 730, 735, 778, 812, 814, 823, 841], "ζ = 1/2*": [58, 60, 81, 95, 105, 133, 143, 149, 161, 166, 185, 189, 193, 193, 200, 217, 221, 240, 248, 264, 268, 283, 284, 303, 308, 325, 342, 354, 391, 391, 430, 431, 444, 445, 474, 486, 527, 535, 676, 725, 731, 735, 738, 780, 791, 809, 821, 841], "ζ = 1": [36, 59, 81, 107, 131, 134, 135, 151, 154, 162, 188, 200, 208, 215, 218, 218, 237, 240, 245, 259, 259, 269, 274, 300, 302, 330, 341, 351, 395, 411, 415, 418, 460, 462, 469, 479, 519, 545, 659, 721, 723, 743, 767, 785, 792, 811, 825, 831]}, "(0, ζ, 0)": {"ζ = 0": [0, 0, 0, 47, 75, 114, 128, 130, 138, 146, 175, 188, 207, 218, 227, 230, 248, 251, 253, 264, 264, 269, 271, 295, 314, 317, 328, 386, 392, 413, 424, 430, 435, 458, 469, 475, 509, 568, 669, 704, 706, 730, 742, 785, 804, 814, 830, 841], "ζ = 1/3*": [-18, 41, 57, 76, 88, 119, 132, 138, 149, 150, 173, 187, 203, 215, 217, 219, 228, 245, 253, 262, 272, 274, 294, 297, 305, 318, 333, 373, 394, 415, 422, 425, 447, 453, 474, 477, 507, 563, 666, 707, 712, 738, 743, 784, 801, 814, 831, 837], "ζ = 1/2*": [-14, 56, 65, 80, 122, 125, 137, 148, 152, 156, 171, 181, 197, 205, 211, 221, 232, 243, 252, 258, 274, 276, 290, 299, 306, 322, 337, 363, 395, 414, 420, 421, 453, 455, 474, 480, 507, 559, 663, 711, 717, 743, 747, 784, 798, 813, 831, 834], "ζ = 1": [36, 59, 81, 107, 131, 134, 135, 151, 154, 162, 188, 200, 208, 215, 218, 218, 237, 240, 245, 259, 259, 269, 274, 300, 302, 330, 341, 351, 395, 411, 415, 418, 460, 462, 469, 479, 519, 545, 659, 721, 723, 743, 767, 785, 792, 811, 825, 831]}, "(0, 0, ζ)": {"ζ = 0": [0, 0, 0, 47, 100, 114, 130, 132, 138, 146, 186, 188, 217, 219, 227, 230, 233, 251, 251, 264, 268, 269, 277, 298, 314, 328, 333, 369, 413, 416, 430, 431, 431, 435, 458, 469, 509, 527, 669, 704, 709, 730, 735, 785, 812, 814, 838, 841], "ζ = 1/4*": [33, 46, 58, 74, 96, 114, 117, 135, 157, 157, 181, 184, 211, 215, 217, 228, 235, 247, 256, 258, 264, 277, 282, 291, 326, 328, 332, 365, 413, 413, 425, 425, 432, 434, 461, 469, 512, 524, 685, 706, 710, 728, 735, 769, 813, 814, 841, 842], "ζ = 1/2": [67, 67, 68, 68, 108, 108, 133, 133, 168, 168, 181, 181, 203, 203, 220, 220, 236, 236, 256, 256, 278, 278, 283, 283, 329, 329, 349, 349, 414, 414, 418, 418, 433, 433, 466, 466, 518, 518, 709, 709, 718, 718, 740, 740, 814, 814, 844, 844]}}, "density_of_states": {"bin_width_cm-1": 50, "percent_of_modes": [1, 7, 8, 12, 11, 11, 8, 3, 8, 6, 4, 0, 0, 2, 7, 5, 7, 0], "percent_imaginary": "<0.1"}, "mean_frequency_cm-1": null, "zero_point_energy_meV_per_atom": null, "vibrational_entropy_J_per_K_mol_atoms": null, "isochoric_heat_capacity_J_per_K_mol_atoms": null}, "structure": {"cell": {"a": 6.788, "b": 9.097, "c": 7.264, "beta": 113.49}, "sites": [["Ca", "4e", 0, 0.3324, 0.25], ["Sn", "4a", 0, 0, 0], ["Ge", "4e", 0, 0.6807, 0.25], ["O", "4e", 0, 0.085, 0.25], ["O", "8f", 0.1132, 0.2098, 0.6179], ["O", "8f", 0.1796, 0.4417, 0.9232]], "relaxed_in": "r²SCAN", "starting_structure": "a calculated one from the Alexandria database"}, "ground_state": {"method": "r²SCAN", "program": "our DFT code", "energy_above_hull_meV_per_atom": 0, "magnetic_order": "none"}, "notes_on_the_results": {"notes": ["The force constants are from frozen waves at 6 distinct wavevectors, on a superlattice that is at least 11 Å across. One more wave was calculated, where the interpolation was imaginary.", "There are imaginary modes at 1 of the 7 wavevectors that were calculated. The lowest calculated mode is 16i cm⁻¹ at q = (0, 2/5, 0). It has 50% of its kinetic energy on Ca, 21% on O, 17% on Sn and 12% on Ge, and moves the atoms mostly along c. Ca moves furthest. So the crystal would probably distort at 0 K, unless zero-point motion prevents it. Heat can make such a structure stable, which harmonic phonons can't show.", "The optical frequencies at Γ are without the shift of the longitudinal modes, which takes none above the highest.", "The sums over the modes don't count as values, since they need every mode to be real. With every imaginary mode taken as a real one of the same size, the sums over the zone give a mean frequency of 374 cm⁻¹, a zero-point energy of 69.6 meV per atom, and at 298 K an entropy of 19.6 and a heat capacity of 18.7 J/(K·mol of atoms). The lowest gap in the spectrum runs from 568 to 659 cm⁻¹.", "The dispersion's lines are in the reciprocal axes of the conventional cell, and run from Γ up to the wave that doubles the primitive cell. A point with * is interpolated, which is least sure for the lowest branches, and can make a real mode imaginary. At ζ = 0 the longitudinal modes have their shift for that direction. A mode with * that lies below the lowest calculated one may be the interpolation's own error. Here the interpolation may well make the lowest modes too soft."]}, "run_times": {"this_property": ["Our DFT code, r²SCAN single point, 2 runs (16 atoms): 19 s (100 k-points) and 20 s (96 k-points) on 4 vCPUs (AMD EPYC).", "Our DFT code, r²SCAN single point, 136 runs: from 9 s (16 atoms, 96 k-points) to 58 s (80 atoms, 20 k-points) on 16 vCPUs (AMD EPYC), summing to 44 min.", "Our DFT code, r²SCAN DFPT permittivity and Born charges with their ground state (16 atoms, 48 k-points, further k-points of its own for the field's response): 20 s on 16 vCPUs (AMD EPYC).", "phonopy, phonon spectrum and thermal properties from given force constants (16 atoms): 6 s on 4 vCPUs (AMD EPYC).", "phonopy, phonon density of states from given force constants (16 atoms): 3 s on 4 vCPUs (AMD EPYC).", "phonopy, phonon dispersion from given force constants (16 atoms): 2 s on 4 vCPUs (AMD EPYC).", "Together these used 12 vCPU-hours."]}}